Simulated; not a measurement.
{"formula": "Cs3Hg2Cl2F5", "space_group": "I4/mmm", "property": "Bader charges", "method": {"name": "r²SCAN+rVV10, with Bader's analysis of the density", "program": "our DFT code", "known_error": "In our tests on over 100 crystals, our DFT code's and VASP's mean charges of an element differed by 0.01 e in the median, and by about 0.3 e at most, in perchlorates, where our DFT code's match a calculation with all the electrons."}, "notes": ["A Bader charge is not an oxidation state: in a salt it's usually smaller, and in an alloy it also counts how the atoms share the space.", "Our own script averages the atoms' charges, and gives any maximum of the density on a bond between two like atoms of a non-metal or metalloid to those atoms.", "The values leave out spin–orbit coupling.", "The remaining notes are on the crystal's structure and ground state.", "The gap of a halide in r²SCAN+rVV10 is typically 25 to 35% too narrow, by our tests."], "structure": {"cell": {"a": 4.745, "c": 24.564}, "sites": [["Cs", "2a", 0, 0, 0], ["Cs", "4e", 0, 0, 0.1648], ["Hg", "4e", 0, 0, 0.4094], ["Cl", "4e", 0, 0, 0.3069], ["F", "2b", 0, 0, 0.5], ["F", "8g", 0, 0.5, 0.0851]], "relaxed_in": "r²SCAN+rVV10", "starting_structure": "a calculated one from the Alexandria database"}, "values": {"mean_charges_e": {"Cs": 0.89, "Hg": 1.2, "Cl": -0.64, "F": -0.76}, "mean_basin_volumes_Å3": {"Cs": 33.2, "Hg": 17.9, "Cl": 32.8, "F": 14.7}}, "ground_state": {"method": "r²SCAN+rVV10", "program": "our DFT code", "energy_above_hull_meV_per_atom": 4, "magnetic_order": "none"}, "run_times": {"this_property": ["Our DFT code, r²SCAN+rVV10 single point with Bader charges (12 atoms, 128 k-points): 28 s on 4 vCPUs (Intel Xeon)."]}}